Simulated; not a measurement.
{"material": "Fm-3m NdTe(100) on Fm-3m Rh(111)", "family": "joints between two conductors", "design": {"substrate": "Rh", "film": "NdTe", "fit": 1}, "method": "One abrupt interface between two stoichiometric slabs in vacuum, at 0 K, with the film strained to the substrate. Indices are on the axes of each space group's standard setting. Each crystal was relaxed beforehand in r²SCAN+rVV10 in VASP. The learned potential PET-MAD ranked its faces and endings, and with D3 chose the arrangement, and but for magnetic metals and some other magnets set the film's thinning and inner displacements and each slab's far face, which DFT holds as they are. r²SCAN+rVV10 in our DFT code (PAW, 480 eV, dipole correction) relaxed up to 6 Å on each side of the interface, and the same atoms of each slab alone, for up to three pairs of endings. The values are those of the pair with the highest work of separation less the cost of its two cuts, which is the potential's less what the bare slabs gain in DFT.", "check_against_measurements": {"summary": "The works were compared with published values for 30 pairs. The 6 pairs of solid elements, whose values rest on estimated surface energies, were 0.27 J/m² off (root mean square), but the 24 of a metal on a carbide, nitride or boride, mostly measured as liquid drops and then raised by 28% (the median by which the solid metals' calculated surface energies exceed their liquids' measured surface tensions), were 1.3 J/m² too high on average, and their differences hardly beat predicting none (1.15 against 1.26 J/m²). The work functions of 41 faces, nearly all of elements, were 0.31 eV off, and 0.11 eV too low on average. Works between other compounds, and the distance, are unchecked. About a fifth of the library was added after this comparison: most of its magnets, ordered alloys and semimetals, every crystal of over 24 atoms, and those with Pr, Nd or a noble gas.", "properties": {"work of separation": {"bar": "missed, with an error in a change of 1.18 J/m², against a bar of 0.45 and 1.44 for predicting no change", "least_change_taken_as_resolved": "1.45 J/m²"}, "contact potential": {"bar": "missed, with an error in a change of 0.41 eV, against a bar of 0.30 and 0.82 for predicting no change", "least_change_taken_as_resolved": "0.45 eV"}}}, "warnings": ["The 4f electrons of Nd are held in the core, as for a trivalent atom, by pslibrary's PAW files with an added f projector that was set by agreement with VASP.", "Nothing tests how far the two crystals would react in time, or whether this interface could be grown. Other faces, endings or oxygen contents can give very different values."], "substrate": {"formula": "Rh", "space_group": "Fm-3m", "lattice_lengths_A": [3.795, 3.795, 3.795], "face": "(111)", "cells_in_the_ending": 1, "outer_planes_before_relaxing": "Rh, Rh at 2.2 Å", "bare_work_function_eV": 5.23}, "film": {"formula": "NdTe", "space_group": "Fm-3m", "lattice_lengths_A": [6.339, 6.339, 6.339], "face": "(100)", "cells_in_the_ending": 1, "outer_planes_before_relaxing": "NdTe, NdTe at 3.2 Å", "on_the_relaxed_bare_face": "each element's outermost atom lies at a depth of 0.0 Å for Te and 0.5 Å for Nd", "note": "The lattice lengths are the unstrained crystal's, and the bare levels the strained film's.", "bare_work_function_eV": 3.0}, "fit": "3 cells of NdTe(100) on 10 of Rh(111), with [011] along [1-21], in 62.3 Å² and 84 atoms; the film is strained by +3.7% and −0.2% in the plane and −0.2% along its normal", "values": {"work_of_separation_J_per_m2": 2.72, "shortest_distance_across_A": 2.59, "contact_potential_eV": -2.22}, "standard_errors": {}, "definitions": {"work_of_separation_J_per_m2": "The energy to part the interface into two relaxed slabs, with the film still strained.", "shortest_distance_across_A": "The shortest distance between an atom of the substrate and one of the film.", "contact_potential_eV": "The film's work function less the substrate's, on the bare faces that join."}, "search": ["the learned potential PET-MAD, with D3's dispersion, relaxed 32 placings, and has a work of separation of 2.74 J/m² for this one", "NdTe ends, before relaxing and in one cell of its face, in NdTe, NdTe at 3.2 Å", "the potential has no spin, and was given La in place of Nd"], "other_endings": [], "bonding": "shortest distance across 2.59 Å (Nd–Rh, the film's atom first); contacts within 1.17 times their covalent radii and 0.7 Å of both atoms' shortest: Nd–Rh 12.8 per nm² at 2.59–3.36 Å, Te–Rh 6.4 per nm² at 2.67–2.76 Å", "structure": {"cell_A": [[0.0, 4.647, 0.0], [-13.416, 0.0, 0.0], [0.0, 0.0, 38.4]], "symbols": "Rh Rh Rh Rh Rh Rh Rh Rh Rh Rh Rh Rh Rh Rh Rh Rh Rh Rh Rh Rh Rh Rh Rh Rh Rh Rh Rh Rh Rh Rh Rh Rh Rh Rh Rh Rh Rh Rh Rh Rh Rh Rh Rh Rh Rh Rh Rh Rh Rh Rh Rh Rh Rh Rh Rh Rh Rh Rh Rh Rh Nd Te Nd Te Nd Te Nd Te Nd Te Nd Te Nd Te Nd Te Nd Te Nd Te Nd Te Nd Te", "substrate_atoms": 60, "positions_from_the_learned_potential_A": [[-9.39, 0.77, 7.5], [-10.73, 1.55, 9.64], [-10.73, 0.0, 11.8], [-9.38, 0.78, 14.01], [-10.73, 1.56, 16.19], [-10.74, 4.62, 18.29], [-10.73, 3.1, 7.5], [-12.07, 3.87, 9.64], [-12.07, 2.33, 11.8], [-10.72, 3.1, 13.99], [-12.06, 3.86, 16.12], [-12.07, 2.3, 18.48], [-6.71, 0.77, 7.5], [-8.05, 1.55, 9.64], [-8.04, 0.0, 11.8], [-6.7, 0.79, 14.01], [-8.04, 1.57, 16.19], [-8.02, 4.62, 18.29], [-8.05, 3.1, 7.5], [-9.39, 3.87, 9.64], [-9.38, 2.33, 11.8], [-8.05, 3.1, 13.99], [-9.39, 3.89, 16.15], [-9.38, 2.3, 18.34], [-4.02, 0.77, 7.5], [-5.37, 1.55, 9.64], [-5.36, 0.0, 11.8], [-4.02, 0.78, 14.01], [-5.36, 1.6, 16.21], [-5.37, 4.61, 18.24], [-5.36, 3.1, 7.5], [-6.71, 3.87, 9.64], [-6.7, 2.33, 11.8], [-5.36, 3.1, 13.99], [-6.7, 3.85, 16.12], [-6.7, 2.3, 18.48], [-1.34, 0.77, 7.5], [-2.68, 1.55, 9.64], [-2.68, 0.0, 11.8], [-1.34, 0.79, 14.01], [-2.68, 1.54, 16.2], [-2.67, 4.64, 18.33], [-2.68, 3.1, 7.5], [-4.02, 3.87, 9.64], [-4.02, 2.33, 11.8], [-2.68, 3.09, 13.99], [-4.0, 3.87, 16.14], [-4.01, 2.3, 18.44], [-12.07, 0.77, 7.5], [-13.41, 1.55, 9.64], [-13.41, 0.0, 11.8], [-12.07, 0.79, 14.01], [-13.41, 1.6, 16.22], [-13.4, 4.61, 18.24], [-13.41, 3.1, 7.5], [-1.34, 3.87, 9.64], [-1.34, 2.33, 11.8], [-13.41, 3.11, 13.99], [-1.35, 3.87, 16.14], [-1.34, 2.3, 18.45], [-11.56, 2.35, 30.49], [-0.38, 0.03, 30.9], [-0.38, 0.04, 27.56], [-11.56, 2.36, 27.41], [-11.58, 2.37, 24.3], [-0.4, 0.04, 24.21], [-0.41, 0.05, 20.72], [-11.57, 2.37, 21.16], [-7.09, 2.35, 30.49], [-9.32, 0.03, 30.9], [-9.33, 0.04, 27.56], [-7.09, 2.36, 27.41], [-7.09, 2.37, 24.3], [-9.34, 0.04, 24.21], [-9.34, 0.04, 20.67], [-7.1, 2.37, 21.17], [-2.61, 2.35, 30.49], [-4.85, 0.03, 30.9], [-4.86, 0.04, 27.56], [-2.62, 2.36, 27.41], [-2.63, 2.37, 24.26], [-4.85, 0.04, 24.21], [-4.85, 0.05, 20.71], [-2.63, 2.38, 21.01]], "relaxed_positions_A": [[-9.39, 0.77, 7.5], [-10.73, 1.55, 9.64], [-10.73, 0.0, 11.8], [-9.38, 0.77, 14.0], [-10.73, 1.55, 16.18], [-10.75, 4.65, 18.32], [-10.73, 3.1, 7.5], [-12.07, 3.87, 9.64], [-12.07, 2.33, 11.8], [-10.72, 3.09, 13.99], [-12.06, 3.84, 16.12], [-12.06, 2.33, 18.42], [-6.71, 0.77, 7.5], [-8.05, 1.55, 9.64], [-8.04, 0.0, 11.8], [-6.7, 0.78, 14.0], [-8.04, 1.55, 16.18], [-8.02, 4.65, 18.32], [-8.05, 3.1, 7.5], [-9.39, 3.87, 9.64], [-9.38, 2.33, 11.8], [-8.05, 3.09, 13.99], [-9.39, 3.88, 16.16], [-9.39, 2.32, 18.38], [-4.02, 0.77, 7.5], [-5.37, 1.55, 9.64], [-5.36, 0.0, 11.8], [-4.02, 0.78, 14.01], [-5.35, 1.58, 16.19], [-5.38, 4.65, 18.23], [-5.36, 3.1, 7.5], [-6.71, 3.87, 9.64], [-6.7, 2.33, 11.8], [-5.35, 3.1, 13.99], [-6.71, 3.84, 16.12], [-6.71, 2.33, 18.42], [-1.34, 0.77, 7.5], [-2.68, 1.55, 9.64], [-2.68, 0.0, 11.8], [-1.34, 0.78, 14.01], [-2.68, 1.54, 16.21], [-2.67, 4.66, 18.4], [-2.68, 3.1, 7.5], [-4.02, 3.87, 9.64], [-4.02, 2.33, 11.8], [-2.68, 3.09, 14.0], [-4.0, 3.87, 16.16], [-4.02, 2.33, 18.49], [-12.07, 0.77, 7.5], [-13.41, 1.55, 9.64], [-13.41, 0.0, 11.8], [-12.07, 0.78, 14.0], [-13.41, 1.58, 16.19], [-13.39, 4.64, 18.22], [-13.41, 3.1, 7.5], [-1.34, 3.87, 9.64], [-1.34, 2.33, 11.8], [-13.42, 3.1, 13.99], [-1.35, 3.86, 16.16], [-1.33, 2.33, 18.48], [-11.56, 2.35, 30.31], [-0.39, 0.02, 30.72], [-0.39, 0.03, 27.38], [-11.57, 2.35, 27.23], [-11.59, 2.36, 24.14], [-0.4, 0.04, 24.14], [-0.44, 0.06, 20.76], [-11.58, 2.38, 21.05], [-7.09, 2.35, 30.31], [-9.33, 0.02, 30.72], [-9.34, 0.03, 27.38], [-7.1, 2.35, 27.23], [-7.09, 2.36, 24.15], [-9.34, 0.04, 24.14], [-9.35, 0.06, 20.74], [-7.11, 2.38, 21.06], [-2.62, 2.35, 30.31], [-4.86, 0.02, 30.72], [-4.86, 0.03, 27.38], [-2.63, 2.35, 27.23], [-2.63, 2.36, 24.06], [-4.86, 0.04, 24.14], [-4.83, 0.06, 20.76], [-2.64, 2.38, 20.88]], "largest_force_eV_per_A": 0.061}, "run_times": ["structure search with the learned potential PET-MAD and D3 (84 atoms): 118 s on 16 vCPUs (AMD EPYC).", "r²SCAN+rVV10 relaxation of a slab in our DFT code, 3 runs (24 to 84 atoms): 60 to 175 s each on 16 vCPUs (AMD EPYC, Intel Xeon).", "r²SCAN+rVV10 single point of a slab in our DFT code, 3 runs (24 to 84 atoms): 52 to 241 s each on 16 vCPUs (AMD EPYC, Intel Xeon)."]}